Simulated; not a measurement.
{"formula": "SrMgPd", "space_group": "Pnma", "property": "plasma frequency and Fermi velocity", "method": {"name": "r²SCAN", "program": "The DFT code and BoltzTraP2 26.3.1", "known_error": "In our tests on 28 metals, its plasma frequencies missed the measured ones by 13% in the median and were mostly too high, most of all in the magnets Fe and FeSn, at 1.7 and 2.6 times the measured."}, "notes": ["BoltzTraP2 interpolated the bands from 828 irreducible k-points. The sums over the Fermi surface are at 300 K, without spin–orbit coupling. The plasma frequency is Drude's, unscreened. All electrons are taken to have one mean free path λ, which isn't calculated. Correlations that make electrons heavier are left out."], "values": {"plasma_frequency_eV": 3.91, "rms_fermi_velocity_1e5_m_per_s": 6.13, "resistivity_times_mean_free_path_1e-16_ohm_m2": 20.8, "lowest_plasma_frequency_eV": 3.48, "highest_plasma_frequency_eV": 4.24, "resistivity_times_mean_free_path_along_best_axis_1e-16_ohm_m2": 17.5, "resistivity_times_mean_free_path_along_worst_axis_1e-16_ohm_m2": 25.1}, "structure": {"cell": {"a": 7.646, "b": 4.453, "c": 8.794}, "sites": [["Sr", "4c", 0.0292, 0.25, 0.1782], ["Mg", "4c", 0.135, 0.25, 0.5593], ["Pd", "4c", 0.2797, 0.25, 0.8814]], "relaxed_in": "r²SCAN", "starting_structure": "a calculated one from the Materials Cloud three-dimensional crystals database, as copied in the data set Massive Atomic Diversity"}, "ground_state": {"method": "r²SCAN", "program": "dft", "energy_above_hull_meV_per_atom": 0, "magnetic_order": "none"}, "notes_on_the_results": {"notes": ["The plasma frequency is 4.24 eV along b, 3.98 along a and 3.48 along c, with a root mean square of 3.91.", "The resistivity times λ is 17.5 × 10⁻¹⁶ Ω m² along b, 21.0 along a and 25.1 along c, with a harmonic mean of 20.8."]}, "run_times": {"this_property": ["r²SCAN single point with band energies, 7 runs (12 atoms, 168 k-points): from 11 s (bands at 60 k-points) to 28 s (bands at 828 k-points) on 16 vCPUs (AMD EPYC), summing to 2.1 min.", "BoltzTraP2, band interpolation and Boltzmann transport, 4 runs (12 atoms, 6 bands): from 4 s (60 irreducible k-points) to 8 s (828 irreducible k-points) on 4 vCPUs (AMD EPYC), summing to 22 s.", "Together these used 36 vCPU-minutes."]}}